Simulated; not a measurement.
{"formula": "Ta2Rh4Zn3", "space_group": "C2/m", "property": "relaxed structure and formation energy", "method": {"name": "r²SCAN", "program": "dft", "known_error": "On alloys and other crystals with few anions or none in our tests, it missed measured formation enthalpies by 0.05 eV per atom and volumes by 1.5% on average. Its competing phases and elements may have used any of our builds. Put on one zero, their energies agreed within 0.13 meV per atom in nine of ten, but about one magnetic run in fifty ended in another state."}, "notes": ["A learned potential took the relaxation's first steps, and DFT finished it. No distortion of lower symmetry was looked for, except any that an order of spins or orbitals brings, so the crystal may be unstable against one.", "The values with spin–orbit coupling rest on a further run, with no atom moved. All the others leave it out.", "The hull is built from a list of measured and predicted phases of these elements, in the same method. Most of those were relaxed by a learned potential and then loosely by DFT, which in a few left the potential's cell as it was.", "In our tests the cohesive energies of 22 transition metals missed by 0.4 eV per atom on average, and a compound carries its elements' errors in proportion.", "The states at the Fermi level are averaged over about 0.1 eV.", "A label such as Rh1 counts that element's sites, in the structure's order.", "The formation energy is relative to bcc Ta, fcc Rh and hcp Zn.", "Our list of phases has no other structure of this formula, so none was compared."], "values": {"formation_energy_eV_per_atom": -0.534, "energy_above_hull_meV_per_atom": 61, "cohesive_energy_eV_per_atom": 5.21, "band_gap_eV": 0.0, "states_at_fermi_level_per_eV_per_atom": 0.35, "unenhanced_sommerfeld_coefficient_mJ_per_K2_per_mol_of_atoms": 0.82, "density_g_per_cm3": 12.36, "volume_Å3_per_atom": 14.47, "magnetic_order": "none", "formation_energy_with_spin_orbit_eV_per_atom": -0.536, "band_gap_with_spin_orbit_eV": 0.0, "states_at_fermi_level_with_spin_orbit_per_eV_per_atom": 0.35, "dimensions_of_bonding": 3, "is_polar": false, "nearest_neighbours_Å": {"Zn–Zn": 2.55, "Ta–Rh": 2.63, "Rh–Zn": 2.65}, "neighbours": {"Ta": "7 Rh at 2.63 to 2.74 Å and 5 Zn (1 at 2.79, 2 at 2.86 and 2 at 2.88 Å) [cuboctahedron]", "Rh1": "3 Ta (2 at 2.63 and 1 at 2.74 Å), 6 Zn at 2.67 to 2.82 Å and 3 Rh (1 at 2.84 and 2 at 2.87 Å) [cuboctahedron]", "Rh2": "4 Zn (2 at 2.65 and 2 at 2.72 Å), 4 Ta (2 at 2.65, 1 at 2.68 and 1 at 2.70 Å) and 4 Rh at 2.87 Å [cuboctahedron]", "Zn1": "8 Rh (4 at 2.65, 2 at 2.68 and 2 at 2.72 Å) and 4 Ta at 2.86 Å [cuboctahedron]", "Zn2": "3 Zn (1 at 2.55 and 2 at 2.77 Å), 6 Rh at 2.67 to 2.82 Å and 3 Ta (1 at 2.79 and 2 at 2.88 Å) [cuboctahedron]"}, "shortest_distances_of_other_pairs_Å": {"Ta–Ta": 3.99}, "lowest_mixture_of_other_formulas": [{"formula": "TaRh2Zn", "space_group": "I4/mmm", "share_of_atoms": 0.825, "formation_energy_eV_per_atom": -0.652, "structure_is_from": "OQMD"}, {"formula": "RhZn3", "space_group": "I4/mmm", "share_of_atoms": 0.127, "formation_energy_eV_per_atom": -0.386, "structure_is_from": "Alexandria"}, {"formula": "TaZn2", "space_group": "P6_3/mmc", "share_of_atoms": 0.048, "formation_energy_eV_per_atom": -0.16, "structure_is_from": "the Materials Project"}], "energy_above_that_mixture_meV_per_atom": 61}, "structure": {"cell": {"a": 8.134, "b": 3.991, "c": 8.177, "beta": 101.04}, "sites": [["Ta", "4i", 0.3274, 0, 0.7809], ["Rh", "4i", 0.0126, 0, 0.3294], ["Rh", "4i", 0.337, 0, 0.1099], ["Zn", "2a", 0, 0, 0], ["Zn", "4i", 0.3429, 0, 0.4436]], "relaxed_in": "r²SCAN", "before_relaxation": {"source": "a calculated one from the Alexandria database", "space_group": "C2/m", "cell": {"a": 8.267, "b": 4.002, "c": 8.266, "beta": 101.76}, "sites": [["Ta", "4i", 0.3274, 0, 0.7812], ["Rh", "4i", 0.0127, 0, 0.3302], ["Rh", "4i", 0.3375, 0, 0.1097], ["Zn", "2a", 0, 0, 0], ["Zn", "4i", 0.3422, 0, 0.4438]]}}, "notes_on_the_results": {"notes": ["No lower state came from starting with parallel spins."]}, "run_times": {"relaxation_and_ground_state": ["The learned potential PET-MAD, first guess at the structure, which DFT may not use (9 atoms): 19 s on 4 vCPUs (AMD EPYC).", "r²SCAN single point, 2 runs (9 atoms): 12 s (72 k-points, spin-polarised) and 13 s (288 k-points, light settings) on 4 vCPUs (AMD EPYC).", "r²SCAN single point, 3 runs (9 atoms): from 9 s (288 k-points, spin-polarised, light settings) to 15 s (768 k-points) on 16 vCPUs (AMD EPYC), summing to 33 s.", "r²SCAN relaxation, 2 runs (9 atoms): 9 s (300 k-points, 7 steps) and 25 s (768 k-points, 5 steps) on 16 vCPUs (AMD EPYC).", "r²SCAN single point with band energies (9 atoms, 320 k-points, bands at 432 k-points): 15 s on 16 vCPUs (AMD EPYC).", "r²SCAN single point with density of states (9 atoms, 192 k-points, 1,536-point k-mesh for the density of states): 11 s on 16 vCPUs (AMD EPYC).", "r²SCAN+SOC single point with density of states (9 atoms, 192 k-points, 1,536-point k-mesh for the density of states): 44 s on 16 vCPUs (AMD EPYC).", "Together these used 39 vCPU-minutes."]}}